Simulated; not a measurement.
{"formula": "Ta2FePt9", "space_group": "P4/mmm", "property": "magnetic ground state among collinear orders", "method": {"name": "r²SCAN", "program": "dft", "known_error": "On metals of V to Ni other than oxides and halides in our tests, it told rightly whether a magnet has a net moment or is an antiferromagnet in 82 of 96, made strong magnets' net moments 14% too large on average, and gave moments to 13 of 22 that have no magnetic order. Its competing phases and elements may have used any of our builds. Put on one zero, their energies agreed within 0.13 meV per atom in nine of ten, but about one magnetic run in fifty ended in another state."}, "notes": ["The moments are spins alone, and a site's is that within a sphere whose radius is about 0.4 of its atom's shortest bond.", "The values with spin–orbit coupling rest on a further run, with no atom moved and the spins started along c. All the others leave it out.", "r²SCAN puts the magnetic metals Cr, Fe and Co too low in energy beside many of their compounds, so one that has been made can seem unstable, most of all where that element is among its competing phases.", "Plain r²SCAN's moments in the antiferromagnetic metals that we tested were about right where the measured ones are large, but 1 to 2 μB too high where those are about 2 μB or less. Plain r²SCAN also gives moments, small or large, to many metals that have no magnetic order."], "caution": "Some of these results are doubtful; see the notes after them.", "values": {"magnetic_order": "antiferromagnetic", "kind_of_order_is_decided_in_this_method": true, "net_moment_μB_per_formula_unit": 0.0, "site_moments_μB": {"Fe": [3.45, -3.45]}, "with_spin_orbit": {"sizes_of_spin_moments_μB": {"Fe": 3.44}}, "without_it_on_the_same_k_points": {"sizes_of_spin_moments_μB": {"Fe": 3.45}}, "list_of_orders_from_another_structure_or_filling": [{"order": "the ground state's order (spins opposed in half of the Fe–Fe pairs at 3.96 Å and all at 11.74 Å)", "energy_meV_per_magnetic_atom": -114}, {"order": "spins opposed in half of the Fe–Fe pairs at 3.96 Å and none at 11.74 Å", "energy_meV_per_magnetic_atom": -114}, {"order": "parallel spins", "energy_meV_per_magnetic_atom": 0}, {"order": "spins opposed in none of the Fe–Fe pairs at 3.96 Å and all at 11.74 Å", "energy_meV_per_magnetic_atom": 6.2}, {"order": "spins opposed in all of the Fe–Fe pairs at 3.96 Å and none at 11.74 Å", "energy_meV_per_magnetic_atom": 14.2}]}, "structure": {"cell": {"a": 3.955, "c": 11.793}, "sites": [["Ta", "2g", 0, 0, 0.3248], ["Fe", "1a", 0, 0, 0], ["Pt", "1c", 0.5, 0.5, 0], ["Pt", "2e", 0, 0.5, 0.5], ["Pt", "2h", 0.5, 0.5, 0.3348], ["Pt", "4i", 0, 0.5, 0.1684]], "relaxed_in": "r²SCAN", "starting_structure": "a calculated one from the Alexandria database"}, "ground_state": {"method": "r²SCAN", "program": "dft", "energy_above_hull_meV_per_atom": 37}, "notes_on_the_results": {"notes": ["By their coarse meshes of k-points, the list's energies can be several meV off.", "The runs in the list of orders had another structure, spin state or filling of the orbitals than the ground state, so their energies don't measure the coupling of its spins.", "Spins are opposed in half of the Fe–Fe pairs at 3.96 Å and in all at 5.59 Å. The spins form alternating (101) layers, 3.7 Å apart.", "This is the lowest state found from seven collinear starts. The list's distances and energies, per Fe, are from rougher runs with fewer k-points, on the structure to which parallel spins first relaxed. With the two compared states relaxed and with the full k-points, this state lies 52 meV per Fe below parallel spins. The list leaves out further states, from +14.8 up.", "Parallel spins gain 69 meV per Fe by a distortion that changes the crystal's symmetry, to which an opposed order led, and the comparison allows for that.", "In its magnetic order, a distortion strains the crystal by up to 0.4%, which is averaged out in the structure that is given.", "Spin–orbit coupling takes the ground state's density of states at the Fermi level from 0.15 to 0.19 per eV per atom."]}}